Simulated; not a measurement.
{"formula": "Al2CS", "space_group": "I-42d", "property": "point defect", "of": {"defect": "interstitial S"}, "method": {"name": "HSE06 supercell at one k-point, with the atoms held where r²SCAN left them after a search in PBEsol, and corrected for its size", "program": "VASP 6.6.1, with our DFT code for the band gap and the permittivities, and pydefect 0.10.1 for the correction", "known_error": "This sort of defect wasn't checked systematically, but donors' levels deeper than 0.1 eV were 0.3 eV from measured ones on average, and anion vacancies' 0.5 eV."}, "notes": ["Charges from +4 to −2 were calculated, in a supercell of 64 atoms whose images lie 10.0 Å apart. There, at one mean-value k-point, away from Γ, VASP relaxed 23 defect structures with PBEsol, and then, with r²SCAN, the best at each charge that the defect held. A relaxation stops, often at its first step in the second functional, once it is predicted to gain under 4 meV more in the first or 8 meV in the second, and that gain is counted. One that runs out of steps may have up to 50 meV left. The size correction (after Kumagai and Oba) uses a static permittivity of 8.9 to 10.4 by axis.", "VASP then ran HSE06 on six of the defect's structures and on the perfect cell, with the atoms held. Those are the states that were stable in r²SCAN or might become so, and the hybrid hasn't tested any other charge. The valence-band top is the perfect cell's highest level, moved by r²SCAN's step from its k-point to the true top, and the gap of 2.5 eV is HSE06's by our DFT code.", "Each charge's spin was chosen at a k-point that splits degenerate levels, and in PBEsol unless another came close there, so a higher one may be the true one. Only its likeliest places were calculated, so a lower one may have been missed. Only the nearest neighbours are listed, so longer bonds may be left out.", "The remaining notes are on the crystal's structure and ground state.", "The gap in r²SCAN is typically 20 to 30% too narrow, by our tests."], "caution": "Some of these results are doubtful; see the notes after them.", "structure": {"cell": {"a": 5.015, "c": 9.68}, "sites": [["Al", "8d", 0.1762, 0.25, 0.125], ["C", "4a", 0, 0, 0], ["S", "4b", 0, 0, 0.5]], "relaxed_in": "r²SCAN", "starting_structure": "a calculated one from the Open Quantum Materials Database"}, "values": {"host_band_gap_eV": 2.52, "stable_charges": [1, 0], "transition_levels": [{"charges": "+1/0", "above_valence_band_eV": 1.29, "below_conduction_band_eV": 1.23}]}, "ground_state": {"method": "r²SCAN", "program": "our DFT code", "energy_above_hull_meV_per_atom": 0, "magnetic_order": "none"}, "notes_on_the_results": {"notes": ["As the Fermi level rises through the gap, the defect's charge goes from +1 to 0. (+1/0) lies 1.29 eV above the valence-band top and 1.23 eV below the conduction-band bottom. No negative state was found to be stable in the gap (though the crossing (0/−2) lies only 0.10 eV inside the conduction band).", "Counting from the valence-band top, the study from r²SCAN's energies, in the same gap, has (+1/0) at 1.50 eV.", "At a charge of 0, it has 1 S at 2.02 Å and 2 Al at 2.15 to 2.45 Å, and one S atom has moved 0.8 Å away from it. At a charge of +1, with one unpaired electron and 66% of the atoms' spin on one C and one S, it has 1 C at 1.72 Å, and one Al atom has moved 0.9 Å away from it.", "HSE06 often makes so wide a gap too narrow, by a few tenths of an eV or, in the widest, by over 2 eV, so levels may lie further from one edge or both than is given, and one just inside the true gap may be missed."]}, "run_times": {"this_property": ["Our DFT code, r²SCAN single point (8 atoms, 75 k-points): 3 s on 4 vCPUs (AMD EPYC 9R45).", "Our DFT code, HSE06 single point with band energies (8 atoms, 75 k-points, bands at 2 k-points): 16 s on 16 vCPUs (Intel Xeon).", "Our DFT code, r²SCAN single point with band energies (8 atoms, 147 k-points, bands at 4 k-points): 3 s on 4 vCPUs (AMD EPYC 9R45).", "Our DFT code, r²SCAN DFPT Γ-point phonons, permittivity and Born charges with their ground state (8 atoms, 128 k-points, further k-points of its own for the field's response): 12 s on 16 vCPUs (Intel Xeon).", "pydefect, finite-size charge corrections, 29 runs: 2 to 3 s each on 4 vCPUs, summing to 69 s.", "Its runs, timed or not, include those on the perfect crystal, and the semilocal search for the defect's structures."]}}